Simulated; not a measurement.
{"formula": "Bi2WO6", "space_group": "Pca2_1", "property": "point defect", "of": {"defect": "interstitial W"}, "method": {"name": "r²SCAN supercell at one k-point, searched from several starting structures in PBEsol, relaxed in VASP, given its energies by single points in our DFT code, corrected for its size, and set against HSE06's band edges", "program": "VASP 6.6.1 for the supercells' structures, with our DFT code for their energies, our DFT code for the band edges and the permittivity, and pydefect 0.10.1 for the correction", "known_error": "This sort of defect wasn't checked systematically, but donors' levels deeper than 0.1 eV were 0.4 eV from measured ones on average, and anion vacancies' 0.6 eV; formation energies were 0.5 eV off for Schottky and Frenkel pairs, nearly all in halides, and a like calculation of neutral oxygen vacancies was 0.8 eV off. All those tests but the oxygen vacancies' had VASP's energies for the supercells, and not our DFT code's. The cells weren't relaxed again in our DFT code, which would usually change the energies only slightly."}, "notes": ["Charges from +6 to +2 were calculated, in a supercell of 144 atoms whose images lie 11.0 Å apart. There, at one mean-value k-point, away from Γ, VASP relaxed 15 defect structures with PBEsol, and then, with r²SCAN, the best at each charge that the defect held. A relaxation stops, often at its first step in the second functional, once it is predicted to gain under 4 meV more in the first or 8 meV in the second, and that gain is counted. One that runs out of steps may have up to 50 meV left. The size correction (after Kumagai and Oba) uses a static permittivity of 34 to 49 by axis.", "Each charge's spin was chosen at a k-point that splits degenerate levels, and in PBEsol unless another came close there, so a higher one may be the true one. Only its likeliest places were calculated, so a lower one may have been missed. Only the nearest neighbours are listed, so longer bonds may be left out. In such a compound of Bi and W, HSE06's gap may be too wide as well as too narrow, and the levels' depths err with it. The edges' error also passes into the formation energies of charged states, and of those with a shallow or localised carrier."], "caution": "Some of these results are doubtful; see the notes after them.", "values": {"host_band_gap_eV": 3.35, "stable_charges": null, "transition_levels": [{"charges": "+6/+4", "above_valence_band_eV": null, "below_conduction_band_eV": null}, {"charges": "+4/+3", "above_valence_band_eV": null, "below_conduction_band_eV": null}, {"charges": "+3/+2", "above_valence_band_eV": null, "below_conduction_band_eV": null}], "formation_energy_with_fermi_level_at_valence_band_top_eV": {"+6": -11.47, "+4": -6.38, "+3": null, "+2": null}, "formation_energy_with_fermi_level_in_mid_gap_eV": -1.41, "growth_for_these_energies": {"favours_the_defect": "most", "chemical_potentials_from_elements_at_0_K_eV": {"W": -2.02}, "in_equilibrium_with": ["elemental Bi", "solid Bi₂W₂O₉ from the Materials Project"]}, "opposite_growth": {"chemical_potentials_from_elements_at_0_K_eV": {"W": -6.88}, "in_equilibrium_with": ["O₂ gas at 1000 K and 1 bar", "solid Bi₂O₃ from the Materials Project"], "adds_to_formation_energy_eV": 4.86}, "unpaired_electrons": {"+6": 0, "+4": 0, "+3": null}}, "structure": {"cell": {"a": 5.48, "b": 16.569, "c": 5.5}, "sites": [["Bi", "4a", 0.0228, 0.0768, 0], ["Bi", "4a", 0.0242, 0.5768, 0.4917], ["W", "4a", -0.0042, 0.7503, 0.0297], ["O", "4a", 0.0701, 0.1422, 0.6092], ["O", "4a", 0.0755, 0.643, 0.0977], ["O", "4a", 0.2149, 0.7694, 0.7952], ["O", "4a", 0.2283, 0.2688, 0.8498], ["O", "4a", 0.2356, 1.0003, 0.2863], ["O", "4a", 0.2352, 0.5005, 0.7766]], "relaxed_in": "r²SCAN", "starting_structure": "a measured one from the Crystallography Open Database"}, "ground_state": {"method": "r²SCAN", "program": "our DFT code", "energy_above_hull_meV_per_atom": 0, "magnetic_order": "none"}, "notes_on_the_results": {"notes": ["Aligned by the mean electrostatic potential, HSE06's valence-band top lies 0.54 eV below r²SCAN's, and its conduction-band bottom 0.33 eV above r²SCAN's, whose gap is 2.48 eV with the supercell's settings. These values leave out spin–orbit coupling, which narrows the ground state's gap by 0.03 eV. Unless it is said below, a deep level stays put while those edges move, so its depth changes by that edge's shift.", "The formation energies and levels are from single points in our DFT code with r²SCAN, at the same k-point, on the structures that VASP relaxed: the perfect cell's and the defect's at charges of +6, +5, +4, +3 and +2, and also as the trapped electron distorts it. The elements' energies are our DFT code's too, as the chemical potentials are. The structures, the spins, the orbitals that decide which states count, the band masses and the relaxation that follows a capture are VASP's. So are r²SCAN's own gap and band edges above.", "The level (+3/+2) isn't given: a further electron may well be held like the one before it, but this method can't show how deeply. It isn't known whether the defect can turn negative. At a charge of +3 the electron has a wide orbital made of the band's own states, so that electron's energy is counted from the conduction-band bottom, and moves with it from r²SCAN to HSE06.", "At a charge of +4, it has 5 O at 1.79 to 2.18 Å, and one Bi atom has moved 1.0 Å away from it. At a charge of +3, with one unpaired electron and 89% of the atoms' spin on eight W, it has 5 O at 1.79 to 2.18 Å, and one Bi atom has moved 1.0 Å away from it. At a charge of +6, it has 5 O at 1.77 to 1.92 Å, and one Bi atom has moved 1.2 Å away from it.", "From its element at 0 K, whatever else that would form, it costs 2.02 eV less.", "The following capture's numbers are only for information, and aren't settled, since one of its two states is never stable. At a charge of +5 the defect can capture a hole from the valence-band top, which frees 2.76 eV. The atoms then move, and give 1.05 eV to phonons, so the emission peaks at 1.71 eV. Of that relaxation, 0.28 eV is the correction for the cell's size, mostly for the ions' polarisation beyond it. The motion and its forces are only those within the cell. By the forces that set off that motion, the phonons' mean energy is 51 meV, and so the Huang–Rhys factor is 21. That makes the band 0.54 eV wide at half its height in the cold, and 0.63 eV at 300 K. The two states' parabolas cross 0.70 eV up, which is the classical barrier to capture without light. Any error in HSE06's gap passes into these energies. This capture is at the level (+6/+5), 2.76 eV above the valence-band top and 0.59 eV below the conduction-band bottom. That isn't among the levels above, since the state at a charge of +5 misses being stable by 0.22 eV where it comes nearest. In that state the electron traps itself. 32% of its orbital is on one Bi, with 23% on one W nearby. The Bi's 5 bonds to O, of 2.19 to 2.39 Å, change by between −0.02 and +0.33 Å. Stiff modes rule the phonons' mean energy, so the Huang–Rhys factor is a lower bound. This isn't the light of a transition within W's own d or f shells, which wasn't calculated. The hole is taken from its band's edge, though by this method it first traps itself in this crystal, by 0.32 eV, which would lower the zero-phonon line by as much. In our tests in GaN, this method's emission peaks were 0.15 to 0.9 eV too low.", "Where W has a partly filled d or f shell, its levels are less sure, since r²SCAN misplaces such a shell. At a charge of +6 the correction for the cell's size is 1.3 eV. It takes the charge as a point, and hasn't been tested here at so high a charge, so what rests on that state is less sure than usual.", "Whether a charge more negative than +2 is stable isn't known, since that turns on an energy that this method can't give.", "These numbers aren't settled, and are only for information. With the Fermi level at the valence-band top, the formation energy came out at −0.14 eV or less at a charge of +2, 3.12 eV or less at +1 and 6.45 eV or less at 0. A bound isn't a run's energy, but that of the next charge with a weakly bound carrier added.", "With the Fermi level at the valence-band top, the formation energy is −8.71 eV at a charge of +5. By these runs that charge is never stable.", "O₂ is taken as no richer than at 1000 K and 1 bar, and all else is at 0 K. With the Fermi level near enough to the valence-band top its energy is below zero, so it would form until it had pushed the Fermi level back.", "At some charges this defect may be lower with a carrier that traps itself beside it, since such a trap wasn't sought at every charge. So the values that this is likeliest to change aren't given, and the others are for the structures that were found.", "The remaining notes are on the crystal's structure and ground state.", "Without spin–orbit coupling, a wide gap in r²SCAN of an oxide of Bi is typically within about 10% of the measured edge of absorption."]}, "run_times": {"this_property": ["Our DFT code, r²SCAN single point, 8 runs: from 54 s (36 atoms, 18 k-points) to 3.6 min (145 atoms, 1 k-point, charged cell) on 4 vCPUs, summing to 16 min.", "Our DFT code, HSE06 single point with band energies (36 atoms, 18 k-points, bands at 1 k-point): 3.6 min on 16 vCPUs (AMD EPYC).", "Our DFT code, r²SCAN single point with band energies, 2 runs (36 atoms, 36 k-points): 41 s (bands at 4 k-points) and 55 s (bands at 14 k-points) on 4 vCPUs.", "Our DFT code, r²SCAN DFPT Γ-point phonons, permittivity and Born charges with their ground state (36 atoms, 32 k-points, further k-points of its own for the field's response): 10 s on one H100 GPU.", "pydefect, finite-size charge corrections, 28 runs: 2 to 7 s each on 4 vCPUs, summing to 74 s.", "Its runs, timed or not, include those on the perfect crystal, and any on an element, but not those behind its hull of competing phases."]}}